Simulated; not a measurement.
{"formula": "BeZnSi2P4", "space_group": "I-4", "property": "point defect", "of": {"defect": "Zn on Be's site"}, "method": {"name": "r²SCAN supercell at one k-point, searched from several starting structures in PBEsol, corrected for its size, and set against HSE06's band edges", "program": "VASP 6.6.1, with our DFT code for the band edges and the permittivity, and pydefect 0.10.1 for the correction", "known_error": "This sort of defect wasn't checked systematically, but donors' levels deeper than 0.1 eV were 0.4 eV from measured ones on average, and anion vacancies' 0.6 eV; formation energies were 0.5 eV off for Schottky and Frenkel pairs, nearly all in halides, and a like calculation of neutral oxygen vacancies was 0.8 eV off."}, "notes": ["Charges from +2 to −2 were calculated, in a supercell of 48 atoms whose images lie 9.8 Å apart. There, at one mean-value k-point, away from Γ, VASP relaxed 14 defect structures with PBEsol, and then, with r²SCAN, the best at each charge that the defect held. A relaxation stops, often at its first step in the second functional, once it is predicted to gain under 4 meV more in the first or 8 meV in the second, and that gain is counted. One that runs out of steps may have up to 50 meV left. The size correction (after Kumagai and Oba) uses a static permittivity of 10.5 to 10.8 by axis.", "An electron that might trap itself beside it wasn't sought. Only the nearest neighbours are listed, so longer bonds may be left out.", "The remaining notes are on the crystal's structure and ground state.", "The gap in r²SCAN is typically 20 to 30% too narrow, by our tests."], "structure": {"cell": {"a": 5.242, "c": 10.356}, "sites": [["Be", "2a", 0, 0, 0], ["Zn", "2c", 0, 0.5, 0.25], ["Si", "2b", 0, 0, 0.5], ["Si", "2d", 0, 0.5, 0.75], ["P", "8g", 0.2372, 0.2519, 0.8803]], "relaxed_in": "r²SCAN", "starting_structure": "a calculated one from the Open Quantum Materials Database"}, "values": {"host_band_gap_eV": 1.97, "stable_charges": [0], "transition_levels": [], "formation_energy_with_fermi_level_at_valence_band_top_eV": {"0": 0.02}, "formation_energy_with_fermi_level_in_mid_gap_eV": 0.02, "growth_for_these_energies": {"favours_the_defect": "most", "chemical_potentials_from_elements_at_0_K_eV": {"Zn": 0.0, "Be": -0.2}, "in_equilibrium_with": ["the phases into which the crystal would decompose, in its place", "solid BeSiP₂ from the Materials Project", "solid ZnSiP₂ from the Materials Project"]}}, "ground_state": {"method": "r²SCAN", "program": "our DFT code", "energy_above_hull_meV_per_atom": 10, "magnetic_order": "none"}, "notes_on_the_results": {"notes": ["Aligned by the mean electrostatic potential, HSE06's valence-band top lies 0.33 eV below r²SCAN's, and its conduction-band bottom 0.07 eV above r²SCAN's, whose gap is 1.58 eV with the supercell's settings. Unless it is said below, a deep level stays put while those edges move, so its depth changes by that edge's shift.", "The defect is neutral at every Fermi level, with no level in the gap.", "At a charge of 0, it has 4 P at 2.34 Å, where Be had 4 P at 2.20 Å.", "These energies put the crystal 10 meV per atom above its competing phases of other formulas, which is within the functional's error, so it is taken as level with them, which narrows the chemical potentials' range or fixes them."]}, "run_times": {"this_property": ["Our DFT code, r²SCAN single point (8 atoms, 75 k-points): 6 s on 4 vCPUs (AMD EPYC).", "Our DFT code, HSE06 single point with band energies (8 atoms, 75 k-points, bands at 4 k-points): 61 s on 16 vCPUs (AMD EPYC).", "Our DFT code, r²SCAN single point with band energies (8 atoms, 128 k-points, bands at 4 k-points): 9 s on 4 vCPUs (AMD EPYC).", "Our DFT code, r²SCAN DFPT Γ-point phonons, permittivity and Born charges with their ground state (8 atoms, 5×5×5 k-mesh, further k-points of its own for the field's response): 15 s on 16 vCPUs (AMD EPYC).", "pydefect, finite-size charge corrections, 11 runs: 2 to 3 s each on 4 vCPUs (AMD EPYC), summing to 31 s.", "Its runs, timed or not, include those on the perfect crystal, and any on an element, but not those behind its hull of competing phases."]}}